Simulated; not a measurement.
{"series": "Ir adatoms on faces of Nb", "what_changes": "the face", "about": "These values are gathered from the members' own records, and the series may have further members that aren't given here. A pair of members is compared in the methods that have both. The methods disagree on it if two put it in opposite orders, each by more than any stated margin, and it's otherwise too close to tell if one is within that margin. Signs are counted likewise. A percentage is null where the mean size is within the margin. Agreement between methods doesn't show that they're right.", "quantities": [{"quantity": "barrier for hopping, in the easiest direction, in eV", "methods_and_checks": ["Plane-wave PAW in the DFT code. Sites and paths were searched on a learned potential that was corrected to each member's first method, and were converged in every semilocal one, while any hybrid's values are single points. A barrier for hopping is the highest saddle on the lowest route that was found from the adatom's lowest site to a copy of it, less that site's energy. On flat faces, mostly of metals, r²SCAN+rVV10's barriers have a median error of 26% against 87 measurements, which misses our mark of 20%."], "members": [{"member": "Nb(100)", "note": "Its own record lists a doubt.", "r²SCAN+rVV10": 1.468, "PBEsol": 1.475, "RPBE": 1.53}, {"member": "Nb(110)", "r²SCAN+rVV10": 0.601, "PBEsol": 0.625, "RPBE": 0.582}], "agreement": {"margin": 0.02, "all methods": {"on_each_member's_sign": {"agree": 2, "disagree": 0}, "on_each_pair's_order": {"agree": 1, "disagree": 0}}, "PBEsol against r²SCAN+rVV10": {"on_each_member's_sign": {"agree": 2, "disagree": 0}, "on_each_pair's_order": {"agree": 1, "disagree": 0}, "mean_difference": 0.0155, "mean_absolute_difference_as_percent_of_the_mean_size": 1.5, "mean_absolute_difference_in_changes_between_members_as_percent_of_their_mean_size": 2.0}, "RPBE against r²SCAN+rVV10": {"on_each_member's_sign": {"agree": 2, "disagree": 0}, "on_each_pair's_order": {"agree": 1, "disagree": 0}, "mean_difference": 0.0215, "mean_absolute_difference_as_percent_of_the_mean_size": 3.9, "mean_absolute_difference_in_changes_between_members_as_percent_of_their_mean_size": 9.3}}}, {"quantity": "adsorption energy, in eV", "methods_and_checks": ["Plane-wave PAW in the DFT code. Sites and paths were searched on a learned potential that was corrected to each member's first method, and were converged in every semilocal one, while any hybrid's values are single points. An adsorption energy is from the clean slab and the free atom, and is negative where the atom binds. Against 26 measured adsorption energies of metal atoms, nearly all on metals, r²SCAN+rVV10's median error is 26% (0.53 eV; always guessing the measured median gives 15%), and it binds too strongly in 21. That misses our mark of 10%."], "members": [{"member": "Nb(100)", "note": "Its own record lists a doubt.", "r²SCAN+rVV10": -8.737, "PBEsol": -9.438, "RPBE": -7.88}, {"member": "Nb(110)", "r²SCAN+rVV10": -7.736, "PBEsol": -8.333, "RPBE": -7.002}], "agreement": {"margin": 0.02, "all methods": {"on_each_member's_sign": {"agree": 2, "disagree": 0}, "on_each_pair's_order": {"agree": 1, "disagree": 0}}, "PBEsol against r²SCAN+rVV10": {"on_each_member's_sign": {"agree": 2, "disagree": 0}, "on_each_pair's_order": {"agree": 1, "disagree": 0}, "mean_difference": -0.649, "mean_absolute_difference_as_percent_of_the_mean_size": 7.9, "mean_absolute_difference_in_changes_between_members_as_percent_of_their_mean_size": 10.4}, "RPBE against r²SCAN+rVV10": {"on_each_member's_sign": {"agree": 2, "disagree": 0}, "on_each_pair's_order": {"agree": 1, "disagree": 0}, "mean_difference": 0.796, "mean_absolute_difference_as_percent_of_the_mean_size": 9.7, "mean_absolute_difference_in_changes_between_members_as_percent_of_their_mean_size": 12.3}}}]}